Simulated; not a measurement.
{"formula": "Zr4Ag3", "space_group": "I4/mmm", "property": "electric field gradients and quadrupole couplings", "method": {"name": "r²SCAN", "program": "dft", "known_error": "In our tests on 74 crystals, 83 quadrupole couplings of various elements lay typically 10% from the measured ones, and within 25% four times in five, though small ones can be far off."}, "notes": ["The gradients are for atoms at rest. Vzz is the tensor's principal value of largest size. A coupling is the size of eQVzz/h, for the isotope's tabulated quadrupole moment Q (Stone, IAEA, INDC(NDS)-0833, 2021). A site's number counts its element's sites in the structure's order."], "caution": "Some of these results are doubtful; see the notes after them.", "structure": {"cell": {"a": 3.385, "c": 25.192}, "sites": [["Zr", "4e", 0, 0, 0.1526], ["Zr", "4e", 0, 0, 0.4263], ["Ag", "2a", 0, 0, 0], ["Ag", "4e", 0, 0, 0.2803]], "relaxed_in": "r²SCAN", "starting_structure": "a calculated one from the Alexandria database"}, "values": {"sites": {"Zr1": {"Vzz_1e21_V_per_m2": 4.19, "asymmetry": 0.0, "Vzz_axis": "along c (towards a neighbouring Ag)", "isotope": "91Zr", "quadrupole_coupling_size_MHz": 17.8, "highest_NQR_line_MHz": 5.35}, "Zr2": {"Vzz_1e21_V_per_m2": 1.77, "asymmetry": 0.0, "Vzz_axis": "along c", "isotope": "91Zr", "quadrupole_coupling_size_MHz": 7.55, "highest_NQR_line_MHz": 2.26}, "Ag1": {"Vzz_1e21_V_per_m2": -8.27, "asymmetry": 0.0}, "Ag2": {"Vzz_1e21_V_per_m2": -3.8, "asymmetry": 0.0}}}, "ground_state": {"method": "r²SCAN", "program": "dft", "energy_above_hull_meV_per_atom": 16, "magnetic_order": "none"}, "notes_on_the_results": {"notes": ["At Ag1 and Ag2, a coarser mesh of k-points may change the gradient by up to a quarter, or by 0.04 × 10²¹ V/m² where it is small."]}, "run_times": {"this_property": ["r²SCAN single point with electric field gradients (7 atoms, 3,125 k-points): 14 s on 16 vCPUs (AMD EPYC).", "r²SCAN single point with electric field gradients (7 atoms, 1,323 k-points): 23 s on 4 vCPUs (AMD EPYC).", "Together these used 5.3 vCPU-minutes."]}}